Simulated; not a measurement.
{"formula": "Re3As7", "space_group": "Im-3m", "property": "electron–phonon coupling and superconductivity", "method": {"name": "An attempt at harmonic phonons and their coupling to the electrons by linear response in PBEsol, with spin–orbit coupling, and then at the isotropic Eliashberg equations, with an assumed μ* of 0.13, the conventional value (arXiv:cond-mat/9604124), which we take at the phonons' root mean square energy", "program": "dft"}, "notes": ["The second relaxation has no spin–orbit coupling.", "It's in PBEsol since we don't run r²SCAN's linear response with spin–orbit coupling."], "caution": "Some of these results are doubtful; see the notes after them.", "structure": {"cell": {"a": 8.794}, "sites": [["Re", "12e", 0.3407, 0, 0], ["As", "12d", 0.25, 0, 0.5], ["As", "16f", 0.1659, 0.1659, 0.1659]], "relaxed_in": "r²SCAN", "starting_structure": "a measured one from the Crystallography Open Database"}, "values": {"electron_phonon_coupling_lambda": null, "superconducting_temperature_K": null}, "ground_state": {"method": "r²SCAN", "program": "dft", "energy_above_hull_meV_per_atom": 29, "magnetic_order": "none"}, "notes_on_the_results": {"notes": ["No value is given. It is a semimetal or a poor metal, with a plasma energy of 0.9 eV in PBEsol, whose few carriers depend too much on the functional and the mesh.", "The run's numbers follow all the same. They may be far off.", "The DFT code relaxed the crystal again in PBEsol, where its volume is 1.6% smaller. Linear response gave its harmonic phonons and their coupling to the electrons, with spin–orbit coupling, on a mesh that stands for a supercell 15 Å wide. The electrons' smearing of 0.4 eV, with which the phonons were calculated, can hide a weak charge-density wave. For the sums over the Fermi surface, the phonons and their coupling were interpolated onto a much denser mesh.", "Coupling: λ = 0.57, with 0.48 states per eV per atom at PBEsol's Fermi level. The phonons that couple have a logarithmic mean of 16.6 meV and a root mean square of 19.1 meV, so λ⟨ω²⟩ = 209 meV². That product goes inversely as the mass of the atoms that move, so it weighs light atoms most, and compares the strength of scattering only between crystals of like masses. The highest phonon is 34.0 meV.", "Phonons under 14.8 meV give half of λ. By wavevector, the 41% of the zone that couples most strongly gives half. The three lowest of the 60 branches give 8%. By the atoms that move, Re gives 0.29 and As gives 0.28.", "Transition: the isotropic Eliashberg equations give 2.3 K with an assumed repulsion of μ* = 0.13 at the phonons' root mean square energy, 3.6 K with 0.10 and 1.4 K with 0.16. McMillan's formula gives 2.6 K, and Allen and Dynes's 2.6 K.", "The anisotropic equations, which let the gap vary over the Fermi surface as it can in a clean crystal, and follow the density of states away from the Fermi level, give 3.2 K. At a quarter of that temperature, the middle 90% of the states at the Fermi level have gaps of 0.42 to 0.56 meV, a spread of 29% of their mean.", "The coupling makes the electrons 1 + λ = 1.57 times as heavy, and with that their heat capacity over the temperature is γ = 17.62 mJ/(mol K²) per formula unit. The bands alone give a plasma energy of E = 0.9 eV and a Fermi speed of v = 0.11 × 10⁶ m/s, in the mean over directions. Without defects, the London penetration depth is then ħc√(1 + λ)/E = 262 nm. Mitrović's fit gives a superconducting gap of Δ = 0.358 meV for the isotropic transition, and so a coherence length of ħv/(πΔ(1 + λ)) = 40.8 nm.", "With an eighth of the points on the mesh for the Fermi surface, λ comes out 1% higher, and the transition 0.1 K higher. The full mesh's density of states is within 3% of the converged one. The phonons' own mesh wasn't refined."], "on_the_method": {"known_error": "In our tests on 11 heavy superconductors it gave 0.4 to 3.4 times the measured transition temperatures, and typically 0.8 times. Those runs had passed the checks that this one failed."}}, "run_times": {"this_property": ["PBEsol single point, 2 runs (20 atoms): 8 s (3×3×3 k-mesh) and 28 s (7×7×7 k-mesh) on 4 vCPUs (Intel Xeon).", "PBEsol relaxation (20 atoms, 5×5×5 k-mesh, 5 steps): 28 s on 4 vCPUs (Intel Xeon).", "PBEsol+SOC DFPT electron–phonon coupling with its ground state, Boltzmann resistivity and Eliashberg equations (20 atoms, 4×4×4 k-mesh, 2×2×2 q-mesh, 12×12×12 fine k- and q-mesh): 87 min on 60 vCPUs (Intel Xeon).", "Together these used 87 vCPU-hours."]}}